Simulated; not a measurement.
{"conductor": "CuAl2 (θ phase)", "boundary": "(101)[010] symmetric tilt boundary", "disorientation_deg": 77, "guest": "Mo in place of Cu", "series": ["The resistance that guests add to the (101)[010] symmetric tilt boundary of CuAl2 (θ phase)", "The resistance that Mo adds to conductors' grain boundaries"], "method": "Landauer transmission at zero bias between two semi-infinite perfect crystals, from plane-wave PAW DFT in our DFT code, in r²SCAN, PBEsol and LAK (the meta-GGA of Lebeda, Aschebrock and Kümmel), all on one structure. The junction's potential comes from a slab of 81 atoms, with about 15 Å or more of each crystal, k-points that span 38 Å or more, a Gaussian smearing of 0.1 eV and no search for lower electronic states. Each crystal's potential comes from a bulk run of its own. The plane waves fade out smoothly around 450 eV in r²SCAN, 360 eV in PBEsol and 570 eV in LAK. The conductance per area, G, is averaged over the electrons' energies at 300 K, with the atoms at rest, and is summed over 1,483 inequivalent k-points in r²SCAN, which the program refined. With G₁ and G₂ the perfect crystals' ballistic conductances, the specific resistance is 1/G − (1/G₁ + 1/G₂)/2, a formula that takes the arriving electrons' directions to be randomised. 1 fΩ m² is 10⁻¹⁵ Ω m². Those sizes and methods are of the cell with 4.34 guests per nm². The clean boundary has the same cutoffs, in its own repeat.", "structure_found_by": "The clean boundary is flat, ordered and at 0 K. 2,770 trials on interatomic potentials, ranked by the learned potential PET-MAD, proposed its forms, at the crystal's own composition. r²SCAN relaxed the best in a periodic bicrystal, whose boundaries are about 13 Å apart, and this is the lowest that ended soundly, or the simplest that ties with it. It was then set between two perfect crystals at r²SCAN's lattice, which were held at the offset of that bicrystal's grains, and r²SCAN relaxed the 21 Å between them again, in a slab with about 7 Å or more of each. At 1.08 guests per nm², a learned potential proposed the guest's sites, r²SCAN relaxed 4 of them, and the lowest sound one was taken. Each denser cell starts from that site in a smaller repeat, with no new search, so it needn't be the lowest form at its coverage, and whether it would form wasn't calculated. Every cell was relaxed as a bicrystal with guests at one of its two boundaries, whose grains could part and slide, and then between perfect crystals as the clean one was. The guests are an ordered array, and not a random one. The dilute guest had no moment over 0.1 μB, so no cell has spin.", "tests": "On 15 ordered grain boundaries in 11 conductors, 25 Å of each crystal in the slab changed the resistance by at most 0.5%. Relaxing a region about 10 Å thicker around each of those boundaries changed its resistance by at most 2%. As a second code, SIESTA with TBtrans repeated 200 of our smaller ordered boundaries in PBEsol, on the same structures and by the same formula. Of those, 95 had a guest, and 183 were drawn at random. It gave no result on 2 more. Our DFT code's whole resistance differed from SIESTA's by a median 1.3%, and by at most 20%. In seven null tests, in which the guest was the host's own atom in a shaken supercell, the resistance came within 1.5% of the clean boundary's, and our margin for a real change is twice that. Without the refined run, what the guests add in the main method moved by a median 0.2% of the clean boundary's resistance, and by at most 3%, in 51 cells of 19 cases. A null test at copper's coherent twin was then 3.6% off, so without that run the margin is 7% at a boundary that reflects under a tenth.", "lab_check": "We found no usable measurement of what a known amount of an impurity adds to a boundary's resistance. On elemental metals' clean boundaries this method missed its lab check, as in earlier studies, since real polycrystals resisted up to several times as much.", "the_dilute_site": {"about": "In r²SCAN, on r²SCAN's structures, scaled to each method's lattice, at a fixed length and at 0 K. A negative energy favours the boundary over the guest's lowest such site in the bulk. No such energy is given in PBEsol and RPBE, where another form or spin state of the guest at this boundary lies over 0.05 eV below this one. In 20 tests, twice the area moved such an energy by about 0.04 eV on average (3 to 6% of the mean size), and by 0.2 eV at most. The lab check above isn't of these energies.", "sort": "in place of Cu", "distance_from_the_boundary's_plane_A": 1.3, "segregation_energy_eV": {"r²SCAN": -0.26}}, "by_coverage": [{"guests_per_nm2": 1.08, "guests'_spacing_along_their_rows_and_between_those_A": [9.8, 9.5], "doubts": ["Some of these results are doubtful; see the notes after them."], "results": {"r²SCAN": {"specific_resistance_fOhm_m2": 0.952, "conductance_per_fOhm_m2": 0.5063, "perfect_crystal's_ballistic_conductance_per_fOhm_m2": 0.977, "percent_of_channels_reflected": 48.2, "program's_estimate_of_the_k_sum's_error_in_the_conductance_percent": 0.8}, "PBEsol": {"specific_resistance_fOhm_m2": 0.894, "conductance_per_fOhm_m2": 0.5314, "perfect_crystal's_ballistic_conductance_per_fOhm_m2": 1.01, "percent_of_channels_reflected": 47.5, "program's_estimate_of_the_k_sum's_error_in_the_conductance_percent": 0.8}, "LAK": {"specific_resistance_fOhm_m2": 0.974, "conductance_per_fOhm_m2": 0.4955, "perfect_crystal's_ballistic_conductance_per_fOhm_m2": 0.958, "percent_of_channels_reflected": 48.3, "program's_estimate_of_the_k_sum's_error_in_the_conductance_percent": 0.8}}, "clean_boundary's_specific_resistance_fOhm_m2": {"r²SCAN": 0.669, "PBEsol": 0.637, "LAK": 0.677}, "added_resistance_fOhm_m2": {"r²SCAN": 0.283, "PBEsol": 0.256, "LAK": 0.297}, "added_as_percent_of_the_clean": {"r²SCAN": 42, "PBEsol": 40, "LAK": 44}, "agreement": "All 3 methods with a value have it raise the resistance, by 40% to 44%.", "in_r²SCAN": {"guest's_neighbours_within_1.25_times_its_shortest_bonds_A": {"Al": [2.52, 2.53, 2.64, 2.69, 2.71, 2.73, 2.74, 2.83], "Cu": [3.0, 3.0]}, "widening_over_the_clean_boundary_A": 0.12, "grains'_slide_from_the_start_A": 0.1, "largest_change_in_a_distance_under_3.5_A_from_the_start_A": 0.04, "guest's_Bader_charge_e": "left out, as the program doubted its basins"}, "notes_on_the_results": {"doubts": ["In r²SCAN and PBEsol and LAK this cell or the clean one lacks the second, refined self-consistent run, so their difference is less sure."]}}, {"guests_per_nm2": 4.34, "guests'_spacing_along_their_rows_and_between_those_A": [4.9, 4.7], "doubts": ["Some of these results are doubtful; see the notes after them."], "results": {"r²SCAN": {"specific_resistance_fOhm_m2": 2.68, "conductance_per_fOhm_m2": 0.2697, "perfect_crystal's_ballistic_conductance_per_fOhm_m2": 0.977, "percent_of_channels_reflected": 72.4, "program's_estimate_of_the_k_sum's_error_in_the_conductance_percent": 0.8}, "PBEsol": {"specific_resistance_fOhm_m2": 2.55, "conductance_per_fOhm_m2": 0.2829, "perfect_crystal's_ballistic_conductance_per_fOhm_m2": 1.01, "percent_of_channels_reflected": 72.0, "program's_estimate_of_the_k_sum's_error_in_the_conductance_percent": 0.8}, "LAK": {"specific_resistance_fOhm_m2": 2.72, "conductance_per_fOhm_m2": 0.2657, "perfect_crystal's_ballistic_conductance_per_fOhm_m2": 0.957, "percent_of_channels_reflected": 72.2, "program's_estimate_of_the_k_sum's_error_in_the_conductance_percent": 0.8}}, "clean_boundary's_specific_resistance_fOhm_m2": {"r²SCAN": 0.669, "PBEsol": 0.637, "LAK": 0.677}, "added_resistance_fOhm_m2": {"r²SCAN": 2.02, "PBEsol": 1.91, "LAK": 2.04}, "added_as_percent_of_the_clean": {"r²SCAN": 301, "PBEsol": 299, "LAK": 302}, "agreement": "All 3 methods with a value have it raise the resistance, by 299% to 302%.", "in_r²SCAN": {"guest's_neighbours_within_1.25_times_its_shortest_bonds_A": {"Al": [2.57, 2.58, 2.59, 2.67, 2.73, 2.74, 2.78, 2.86, 3.04, 3.08], "Cu": [2.98, 3.05, 3.21]}, "widening_over_the_clean_boundary_A": 0.13, "grains'_slide_from_the_start_A": 0.46, "largest_change_in_a_distance_under_3.5_A_from_the_start_A": 1.19, "guest's_Bader_charge_e": -2.56}, "notes_on_the_results": {"doubts": ["From its start at the searched site the grains slid by 0.5 Å, and neighbours' distances changed by up to 1.2 Å. So the boundary has changed its form, and the added resistance includes that.", "In r²SCAN and PBEsol and LAK this cell or the clean one lacks the second, refined self-consistent run, so their difference is less sure."]}}], "the_boundary": {"about": "In r²SCAN, for the clean boundary in the periodic bicrystal. A bond joins unlike atoms within 3.2 Å. An atom is disturbed if its neighbours lie, as a root mean square, over a tenth of the shortest bond from their places in either grain. So small an energy is sensitive to the k-points. ", "lattice_constants_A": [6.001, 6.001, 4.8], "energy_J_m2": 0.232, "excess_volume_A3_per_A2": 0.16, "repeat's_area_A2": 23.1, "the_boundary's_plane_is": "a mirror", "disturbed_atoms_per_nm2": 13.0, "net_bonds_missing_per_nm2": 0.0, "shortest_distances_A": {"bicrystal": {"Al–Al": 2.66, "Al–Cu": 2.4, "Cu–Cu": 2.41}, "bulk": {"Al–Al": 2.7, "Al–Cu": 2.56, "Cu–Cu": 2.4}}}, "structure_at_4.34_guests_per_nm2": {"guest's_place_among_the_atoms_between_counted_from_0": 14, "repeat_in_the_plane_A": [[3.0007, 3.8423, 0.0], [-3.0007, 3.8423, 0.0]], "lower_crystal": {"fills_the_heights_below_A": 2.887, "vectors_A": [[3.0007, 3.8423, 0.0], [-3.0007, 3.8423, 0.0], [0.0, 2.9978, 3.7484]], "atoms_A": [["Cu", -5.976, 4.554, 7.573], ["Cu", -5.976, 6.053, 9.447], ["Al", -2.02, 3.058, 7.232], ["Al", -6.932, 3.706, 9.787], ["Al", -5.021, 2.207, 7.913], ["Al", -3.931, 4.557, 9.106]]}, "atoms_between_A": [["Al", 0.991, 3.892, 3.476], ["Cu", 0.029, 1.553, 3.829], ["Al", -2.018, 3.051, 4.165], ["Al", -0.922, 5.395, 5.354], ["Cu", 0.038, 3.04, 5.713], ["Al", 2.091, 4.532, 6.032], ["Al", -2.029, 3.036, 7.198], ["Cu", 0.064, 4.576, 7.55], ["Al", 0.949, 2.184, 7.954], ["Cu", -0.019, 6.133, 9.458], ["Al", -0.916, 3.734, 9.585], ["Al", 1.834, 4.531, 9.67], ["Al", 0.923, 2.166, 10.885], ["Al", -2.232, 3.047, 11.671], ["Mo", -0.1, 4.484, 12.018], ["Cu", -0.441, 1.473, 13.076], ["Al", 1.67, 2.873, 13.324], ["Al", -1.389, 3.76, 14.126], ["Al", 0.624, 5.241, 14.916], ["Cu", 2.571, 3.765, 15.394], ["Al", 0.537, 2.214, 15.753], ["Al", -1.365, 3.711, 16.915], ["Cu", -0.383, 6.049, 17.244], ["Al", 1.633, 4.564, 17.568], ["Al", 0.573, 2.218, 18.755], ["Cu", -0.402, 4.55, 19.101], ["Al", 0.552, 6.896, 19.451], ["Al", 1.633, 4.556, 20.631], ["Cu", -0.403, 3.055, 20.96], ["Al", -1.36, 5.405, 21.308], ["Al", 0.535, 6.91, 22.489], ["Cu", -0.424, 1.573, 22.837], ["Al", 0.525, 3.921, 23.185]], "upper_crystal": {"fills_the_heights_above_A": 23.772, "vectors_A": [[-3.0007, -3.8423, 0.0], [3.0007, -3.8423, 0.0], [0.0, -2.9978, 3.7484]], "atoms_A": [["Cu", -3.434, 2.229, 17.213], ["Cu", -3.434, 0.73, 19.087], ["Al", -7.39, 3.725, 16.872], ["Al", -2.478, 3.076, 19.427], ["Al", -4.39, 4.575, 17.553], ["Al", -5.479, 2.226, 18.747]]}}, "run_times": ["r²SCAN relaxation between two leads, in our DFT code (57 atoms): 10 s on one H200.", "r²SCAN relaxation of a bicrystal and its third vector, in our DFT code (168 atoms): 100 s on 32 vCPUs (AMD EPYC).", "r²SCAN relaxation of a bicrystal and its third vector, in our DFT code (168 atoms): 11 s on one H200.", "r²SCAN relaxation between two leads, in our DFT code, 2 runs (57 to 228 atoms): 61 to 234 s each on 32 vCPUs (AMD EPYC, Intel Xeon).", "r²SCAN transmission in our DFT code, 2 runs (81 to 324 atoms): 67 to 361 s each on one H100.", "PBEsol transmission in our DFT code, 2 runs (81 to 324 atoms): 58 to 273 s each on one H100.", "LAK transmission in our DFT code, 2 runs (81 to 324 atoms): 84 to 489 s each on one H100.", "r²SCAN transmission in our DFT code (81 atoms): 820 s on 32 vCPUs (Intel Xeon).", "PBEsol transmission in our DFT code (81 atoms): 2,052 s on 32 vCPUs (Intel Xeon).", "LAK transmission in our DFT code (81 atoms): 1,171 s on 32 vCPUs (AMD EPYC).", "r²SCAN relaxation of a bicrystal and its third vector, in our DFT code, 2 runs (42 atoms): 17 to 47 s each on 16 vCPUs (AMD EPYC)."]}